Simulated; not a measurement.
{"formula": "Ti4O3N", "space_group": "Pm-3m", "property": "phonon-limited electrical resistivity", "method": {"name": "An attempt at harmonic phonons and their coupling to the electrons by linear response in r²SCAN, without spin–orbit coupling", "program": "dft", "known_error": "In our tests, several metals that have been made had an imaginary phonon in PBEsol, and of the 48 that didn't, three had one in r²SCAN."}, "notes": ["The run wasn't on the structure given, but on the one to which it relaxes again in r²SCAN without moments.", "The remaining notes are on the crystal's structure and ground state.", "Without a U, r²SCAN can turn an insulating oxide or halide with moments into a metal.", "r²SCAN can give a metal moments that are too large, or that the real one lacks, and can choose the wrong order."], "structure": {"cell": {"a": 4.262}, "sites": [["Ti", "1a", 0, 0, 0], ["Ti", "3c", 0, 0.5, 0.5], ["O", "3d", 0.5, 0, 0], ["N", "1b", 0.5, 0.5, 0.5]], "relaxed_in": "r²SCAN", "starting_structure": "an ordered model of a disordered alloy, made by putting other elements into a structure from the Materials Project or the Crystallography Open Database and relaxing it with the learned potential PET-OMat"}, "values": {"resistivity_300K_microohm_cm": null}, "ground_state": {"method": "r²SCAN", "program": "dft", "energy_above_hull_meV_per_atom": 207, "magnetic_order": "ferrimagnetic"}, "notes_on_the_results": {"notes": ["No value is given. The ground state has moments, which a run in PBEsol didn't keep, and this calculation is of the crystal without them.", "In r²SCAN it has an imaginary harmonic phonon, of 39.8i meV at Γ. The crystal may distort, or be held by its atoms' own motion, or the functional may be wrong. Over the three modes of that frequency, O has 52% of the atoms' mean square displacement and Ti 44%. Of the mean square motion between O and its nearest neighbours (Ti), nearly all is across the bonds. The run stops at the first phonon past about 2.5i meV, so any that it hadn't reached may be more strongly imaginary."]}, "run_times": {"this_property": ["r²SCAN single point, 2 runs (8 atoms): 4 s (108 k-points) and 6 s (1,024 k-points) on 4 vCPUs (AMD EPYC).", "r²SCAN relaxation (8 atoms, 500 k-points, 4 steps): 6 s on 4 vCPUs (AMD EPYC).", "r²SCAN DFPT electron–phonon coupling with its ground state, Boltzmann resistivity and Eliashberg equations, stopped early after an imaginary phonon (8 atoms, 9×9×9 k-mesh, 3×3×3 q-mesh): 94 s on 60 vCPUs (Intel Xeon).", "Together these used 95 vCPU-minutes."]}}